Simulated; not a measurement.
{"film": "amorphous In–Ga–Zn oxide (In:Ga:Zn = 2:1:3)", "defect": "one added F", "series": "Added F atoms in amorphous In–Ga–Zn oxide (In:Ga:Zn = 2:1:3), from site to site", "method": "Plane-wave PAW DFT in our DFT code, at the one k-point (¼, ¼, ¼) and at the film's own fixed lattice. r²SCAN found the structures, with the middle of a smooth cutoff at 330 eV in the searches and then at 540 eV. HSE06, DD-PBE0 and HISS are single points at those structures, at 510 eV. DD-PBE0 has 1/ε∞ = 0.26 of exact exchange, by the film's calculated ε∞, and HISS is a double range-separated hybrid. An even number of electrons was relaxed without spin, and then tested for a lower magnetic state in r²SCAN, but not in the hybrids. \"HSE06, relaxed\" is no single point, but has each structure converged again in HSE06. At each charge DFT relaxed starting structures about the site. Where a first round of those gave a form of the wanted sort, with an even number of electrons, a learned potential proposed more. The lowest form of that sort was taken, which needn't be the lowest in the cell. Where hops were searched, it then settled, step by step, into any lower minimum that it reaches with its charge kept, either over less than 0.2 eV or, if that minimum is no hop away, by a way no higher than its lowest hop. The film wasn't annealed about it. Only the ion F⁻ was searched, between the film's atoms or in the place of an O that it pushes out. The first starts lay within about 3.5 Å of the chosen O, and were followed wherever they relaxed to. A formation energy has the Fermi level at the same method's conduction edge, counts F from ½F₂ at rest, and has Kumagai and Oba's correction for a charge's images. The edges are from a 2×2×2 mesh through Γ. Electrons that spread over more than a quarter of the atoms are the band's, and give no value. Atoms' charges and spins, lengths and harmonic wavenumbers are r²SCAN's, the last with all but the defect's own atoms held. A free energy adds the ideal gases, those atoms' modes and an O₂'s spin states, less the chosen O's three modes for each O of the film that those atoms include or replace, and no other change in the film's vibrations or edges. To see whether the glass itself had relaxed, each of r²SCAN's forms was undone and relaxed, which can miss a gain. A form one hop away wasn't, and may include one. It's the end of a hop that was recorded, and others may end lower. In, Ga and Zn count as bonded to O, F or N within 2.65, 2.35 and 2.5 Å, and to Cl within 0.35 more. Two anions are bonded within 2.1 Å, or 2.3 with Cl. A metal's count of O leaves out an added O₂. Its bond to O is broken or made if it passes that length by 0.15 Å on both sides. Coordinates are in Å from the middle of the defect's anions, or from the O that has most of a lone hole, as are a form's distances to the chosen site and to other forms. The film's change leaves out any atom that is added or taken out, with its bonds.", "film's_making": "The film is modelled by 7 cubic, periodic and stoichiometric cells of 162 atoms, with no surface and no hydrogen of their own. A learned potential cooled each from a melt, at 10 K/ps from 1,900 to 700 K, at no pressure. 3 more of this film's cells were dropped for beginning to crystallise. r²SCAN relaxed the cells to zero pressure, though a cube keeps a shear stress of about 1 GPa, and aged them: it put a vacancy (neutral, and +2) or a proton at each O, or a hydride beside each metal atom, relaxed, undid that and relaxed again, and kept any form that was over 0.04 eV lower with no O–O or metal–metal bond. A wider search can still find lower ones. A sputtered or ALD film isn't made so, and its structure may differ.", "known_errors": "At 30 sites of ten such defects in three compositions, r²SCAN's search was repeated with up to twice the starts and other random shakes. Of their 55 forms, 51 kept their energy within 0.05 eV. The other four differed by 0.3 to 0.5 eV (20 to 35% of r²SCAN's mean gap), two each way, so a search can miss a lower form. In cells four times as large, relaxed again in r²SCAN at the lower cutoff and with no new search, 55 formation energies moved by 0.13 eV, and 39 levels by 0.12 (root mean squares; both about 9% of that gap). Those of charged added O, of two holes and of two trapped electrons moved by up to 0.5. At the same structures, 16 r²SCAN levels differed in VASP by 0.04 eV, and 47 formation energies by 0.08 (root mean squares; 3 and 6% of that gap).", "lab_check": "No energy or level of this defect in an amorphous film was compared with a measurement, so those and their trends with composition are unchecked. In crystals, the enthalpies of making ZnF₂ and GaF₃ from their metals' oxides and F₂, with O₂ given off, were compared with measured ones, at 298 K and with r²SCAN's harmonic modes. HSE06's were 2.5% off (0.05 eV for each F; a root mean square), within our bar of 0.2 eV, r²SCAN's and DD-PBE0's 3%, and HISS's 6%. HSE06's gap of amorphous InGaZnO₄ is 21% under measured ones, and DD-PBE0's and HISS's are 8 to 9% over.", "cell": {"atoms": "In24 Ga12 Zn36 O90", "side_Å": 12.76, "film's_density_g/cm³": 6.06}, "site": "cell 7, site 80, an O that was chosen at random, apart from its cell's others", "cell's_gap_eV": {"r²SCAN": 1.11, "HSE06": 2.24, "DD-PBE0": 3.03, "HISS": 3.15, "HSE06, relaxed": 2.29}, "calculated_static_permittivity_in_the_correction": 14.4, "charges": [{"charge": "−1", "starting_structures": "45", "it_is": "a fluoride ion", "its_anions": [{"atom": "F", "its_metals_(and_how_many_O_each_has)": "Ga at 1.89 Å (5 O), Ga at 2.12 Å (4 O)", "Bader_charge_e": -0.81}], "from_the_chosen_site_Å": 2.27, "film's_change": {"furthest_move": "O by 0.31 Å"}, "atoms_within_3.5_Å_xyz": "F 0.00 0.00 0.00; Ga -1.51 -0.89 0.69; Ga 1.17 -0.35 -1.73; O 1.90 1.16 -1.16; Zn 1.19 2.28 0.19; O -2.62 0.33 -0.36; O 1.47 -2.03 -0.94; O -1.17 0.46 2.38; O -0.46 -0.38 -2.64; Zn -1.79 0.82 -1.99; O -0.33 -2.03 1.90; Zn 1.38 -2.27 1.02; O -1.58 -2.48 -0.46; Zn 0.46 -0.50 3.00; O 2.24 -0.69 2.07; O -0.38 2.98 0.96", "its_own_atoms'_wavenumbers_cm⁻¹": [466, 260, 212], "formation_energy_eV": {"r²SCAN": -3.01, "HSE06": -2.95, "DD-PBE0": -3.32, "HISS": -3.58, "HSE06, relaxed": -2.98}, "of_which_the_images'_correction_in_r²SCAN_eV": 0.1, "to_add_for_a_free_energy_eV": {"against": "1 bar of F₂", "100 °C": 0.33, "250 °C": 0.46}}], "note_on_the_runs": "A run of rough relaxations has up to four, with the time of all and the steps of the longest.", "run_times": ["rough r²SCAN relaxations of a search, in our DFT code, 13 runs (162 to 163 atoms): 98 to 2,305 s each on 4 vCPUs (AMD EPYC, Intel Xeon).", "relaxations with a learned potential, and not DFT (163 atoms): 6 s on one shared H100.", "r²SCAN relaxation and single point, in our DFT code (163 atoms): 481 s on 8 vCPUs (Intel Xeon).", "single points in HSE06, DD-PBE0, HISS, with the search for lower states, in our DFT code, 2 runs (162 to 163 atoms): 40 to 45 s each on one H100.", "HSE06 relaxation and single point, in our DFT code (163 atoms): 55 s on one H100.", "r²SCAN force constants by finite differences, in our DFT code, 2 runs (162 to 163 atoms): 277 to 1,255 s each on 8 vCPUs (Intel Xeon).", "the molecule F₂ in each method, with its modes, in our DFT code (2 atoms): 148 s on 8 vCPUs (AMD EPYC).", "rough r²SCAN relaxations of a search, in our DFT code (162 atoms): 7 s on one H200.", "r²SCAN relaxation and single point, in our DFT code (162 atoms): 12 s on one H200.", "HSE06 relaxation and single point, in our DFT code (162 atoms): 19 s on one H200.", "single points in r²SCAN, HSE06, DD-PBE0, HISS, with the search for lower states, in our DFT code (162 atoms): 110 s on one H200.", "single points in HSE06, with the search for lower states, in our DFT code (162 atoms): 32 s on one H200."]}